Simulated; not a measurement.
{"formula": "LaFeO3", "space_group": "Pnma", "property": "the paramagnet's gap, local moments and mass enhancement, from its d electrons' repulsion", "method": {"name": "DFT+DMFT, starting from the crystal as relaxed in r²SCAN+U (U = 2.5 eV on Fe)", "program": "w2dynamics 1.1.5; Quantum ESPRESSO 7.5; TRIQS 4.0.2", "settings": {"double_counting": "following", "kelvin": 600, "anion_u": true}, "run_in": "PBEsol+DMFT at 600 K", "in_general": "Dynamical mean-field theory solves open d shells' density–density repulsion by quantum Monte Carlo, without magnetic order, spin–orbit coupling or correlations between atoms. It starts from DFT, with a fixed U lowering anions' p levels. U is from linear response (±0.5 eV), and J 70% of the atom's. Gaps are mostly within 1 eV of measurement (Fe₂O₃'s is nearly doubled), γ within about threefold. Some Mott insulators stay metallic. Its bands are r²SCAN's, or PBEsol's if that loop fails, lets a d count run away or loses a high spin. In our tests its gaps on r²SCAN's and PBEsol's bands differed by up to about 0.8 eV, either way. On r²SCAN's its γ was lower in 9 of 10 metals, typically by 15%, and so further below measurement in 8. On r²SCAN's bands over a third of the high-spin oxides of Mn, Fe and Co didn't settle, and so got no values. On PBEsol's, the fluoride MnF₂'s gap is 2 to 4 eV too narrow. Quantum ESPRESSO gives the bands and U. TRIQS gives the orbitals and lattice sums, and w2dynamics the Monte Carlo, which TRIQS repeats. Our own scripts run the loop, fit the self-energy, and derive gaps, masses and γ."}, "structure": {"cell": {"a": 5.588, "b": 7.869, "c": 5.557}, "sites": [["La", "4c", 0.0328, 0.25, 0.4928], ["Fe", "4a", 0, 0, 0], ["O", "4c", 0.4838, 0.25, 0.5769], ["O", "8d", 0.2154, 0.541, 0.716]], "relaxed_in": "r²SCAN+U (U = 2.5 eV on Fe)", "starting_structure": "a measured one from the Crystallography Open Database"}, "values": {"paramagnet's_state_by_DMFT_(insulator_semimetal_bad_metal_damped_metal_or_Fermi_liquid)": "insulator", "paramagnet's_gap_by_DMFT_in_eV": null, "magnetic_ions'_share_of_the_states_at_the_poorer_edge_of_the_gap_by_DMFT_taken_as_0_if_there_is_no_gap_or_a_wide_band_sets_it_in_%": null, "mass_enhancement_by_DMFT": null, "electronic_heat_capacity_coefficient_γ_by_DMFT_per_formula_unit_in_mJ/(mol_K²)": null, "paramagnet's_largest_lasting_local_moment_along_one_axis_by_DMFT_in_μB": 4.6, "largest_instantaneous_local_moment_along_one_axis_by_DMFT_in_μB": 4.68}, "notes_on_the_results": {"notes": ["The paramagnet is an insulator, with a gap of 2.7 eV, where the bands have none. In their nearest 0.5 eV, the main bodies of states are 47% Fe d on the filled side and 91% Fe d on the empty one. Different parts of the samples give 2.0 to 3.1 eV, so the gap's size isn't settled.", "Fe's d shell holds 5.32 electrons with its share of the bonds (6.16 in the bands), and that number fluctuates by ±0.53. Electrons in each orbital, lowest level first: t₂g 1.03; t₂g 1.03; t₂g 1.03; eg 1.11; eg 1.12.", "Fe's moment is 4.68 μB at any instant, as a root mean square along one axis, and 4.65 μB of that lasts rather than being screened. Its d states peak at about −2.4 and +2.0 eV from the middle of the gap. Peaks that lie over 1 eV away are rough, and may merge. A broad band may give none, though it holds many states. The gap is found from a self-energy that is continued from imaginary frequencies, so gaps that differ by under about 0.4 eV may differ only by noise."]}, "run_times": {"this_calculation": ["Quantum ESPRESSO, DFPT@PBEsol linear-response Hubbard U with its ground state (20 atoms, 1 perturbed atom, coarse k- and q-meshes): 26 min on 16 vCPUs (AMD EPYC)."]}}